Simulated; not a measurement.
{"formula": "Ti3Zn3N", "space_group": "Fd-3m", "property": "shifts of the vibrations at Γ with pressure", "method": {"name": "harmonic modes at Γ, from force constants by displacements in r²SCAN, in cells with 2% less and more volume, with the shape and atoms relaxed, in the same magnetic order", "program": "The DFT code, with our own scripts for the modes and their slopes", "known_error": "In our only test on a metal, Sb, the slope was nearly twice the measured one, while in 14 insulators without moments, half of 62 measured slopes, all under 10 cm⁻¹ per GPa, were met within 0.4."}, "notes": ["A Grüneisen parameter is −d ln ν/d ln V, and a slope is that times the frequency over the bulk modulus, both at zero pressure and 0 K.", "In our tests, two codes' Grüneisen parameters differed by up to 0.15 for lines above 170 cm⁻¹, and mostly by up to 0.4 for those from 90 to 150, and none under 90 was compared. For a line near 90 cm⁻¹ that pressure softens fast, they were −5.9 and −4.4.", "The magnetic order lowers the symmetry, and so splits some lines. Their means are given.", "The k-points can move a metal's low modes far: in our tests a denser mesh raised one by half in one metal, and made a large imaginary one real in another."], "caution": "Some of these results are doubtful; see the notes after them.", "values": {"highest_mode_slope_cm-1_per_GPa": 5.7, "highest_mode_gruneisen_parameter": 1.56, "least_gruneisen_parameter_of_modes_from_50_cm-1": 0.75, "modes": [{"frequency_cm-1": 93, "symmetry": "T2u", "allowed_in": "neither Raman nor infrared", "gruneisen_parameter": 2.5, "slope_cm-1_per_GPa": 1.6, "kinetic_energy_and_motion": "Zn 97%"}, {"frequency_cm-1": 101, "symmetry": "Eu", "allowed_in": "neither Raman nor infrared", "gruneisen_parameter": 1.9, "slope_cm-1_per_GPa": 1.2, "kinetic_energy_and_motion": "Zn 99%"}, {"frequency_cm-1": 130, "symmetry": "T1u", "allowed_in": "infrared", "gruneisen_parameter": 1.9, "slope_cm-1_per_GPa": 1.6, "kinetic_energy_and_motion": "Zn 83%, Ti 16%"}, {"frequency_cm-1": 141, "symmetry": "Eg", "allowed_in": "Raman", "gruneisen_parameter": 1.3, "slope_cm-1_per_GPa": 1.2, "kinetic_energy_and_motion": "Ti 94%"}, {"frequency_cm-1": 147, "symmetry": "T2g", "allowed_in": "Raman", "gruneisen_parameter": 1.2, "slope_cm-1_per_GPa": 1.2, "kinetic_energy_and_motion": "Zn 81%, Ti 19%"}, {"frequency_cm-1": 156, "symmetry": "T1g", "allowed_in": "neither Raman nor infrared", "gruneisen_parameter": 1.7, "slope_cm-1_per_GPa": 1.8, "kinetic_energy_and_motion": "Zn 86%"}, {"frequency_cm-1": 157, "symmetry": "T1u", "allowed_in": "infrared", "gruneisen_parameter": 1.9, "slope_cm-1_per_GPa": 2.0, "kinetic_energy_and_motion": "Zn 62%, Ti 35%"}, {"frequency_cm-1": 164, "symmetry": "Eu", "allowed_in": "neither Raman nor infrared", "gruneisen_parameter": 0.9, "slope_cm-1_per_GPa": 1.0, "kinetic_energy_and_motion": "Ti 89%"}, {"frequency_cm-1": 176, "symmetry": "A2u", "allowed_in": "neither Raman nor infrared", "gruneisen_parameter": 1.72, "slope_cm-1_per_GPa": 2.0, "kinetic_energy_and_motion": "Zn 100%"}, {"frequency_cm-1": 182, "symmetry": "T1u", "allowed_in": "infrared", "gruneisen_parameter": 1.42, "slope_cm-1_per_GPa": 1.7, "kinetic_energy_and_motion": "Zn 86%"}, {"frequency_cm-1": 184, "symmetry": "Eg", "allowed_in": "Raman", "gruneisen_parameter": 2.03, "slope_cm-1_per_GPa": 2.5, "kinetic_energy_and_motion": "Zn 94%"}, {"frequency_cm-1": 192, "symmetry": "T2u", "allowed_in": "neither Raman nor infrared", "gruneisen_parameter": 1.29, "slope_cm-1_per_GPa": 1.6, "kinetic_energy_and_motion": "Ti 53%, Zn 40%"}, {"frequency_cm-1": 195, "symmetry": "T2g", "allowed_in": "Raman", "gruneisen_parameter": 1.59, "slope_cm-1_per_GPa": 2.1, "kinetic_energy_and_motion": "Zn 84%, Ti 16%"}, {"frequency_cm-1": 197, "symmetry": "T1g", "allowed_in": "neither Raman nor infrared", "gruneisen_parameter": 2.57, "slope_cm-1_per_GPa": 3.4, "kinetic_energy_and_motion": "Ti 96%"}, {"frequency_cm-1": 205, "symmetry": "T2g", "allowed_in": "Raman", "gruneisen_parameter": 1.38, "slope_cm-1_per_GPa": 1.9, "kinetic_energy_and_motion": "Ti 79%, Zn 21%"}, {"frequency_cm-1": 213, "symmetry": "A1g", "allowed_in": "Raman", "gruneisen_parameter": 1.8, "slope_cm-1_per_GPa": 2.5, "kinetic_energy_and_motion": "Zn 99%"}, {"frequency_cm-1": 215, "symmetry": "T2u", "allowed_in": "neither Raman nor infrared", "gruneisen_parameter": 1.36, "slope_cm-1_per_GPa": 1.9, "kinetic_energy_and_motion": "Zn 58%, Ti 38%"}, {"frequency_cm-1": 230, "symmetry": "Eu", "allowed_in": "neither Raman nor infrared", "gruneisen_parameter": 2.08, "slope_cm-1_per_GPa": 3.2, "kinetic_energy_and_motion": "Zn 92%"}, {"frequency_cm-1": 250, "symmetry": "T1u", "allowed_in": "infrared", "gruneisen_parameter": 0.75, "slope_cm-1_per_GPa": 1.2, "kinetic_energy_and_motion": "Ti 90%"}, {"frequency_cm-1": 256, "symmetry": "T1g", "allowed_in": "neither Raman nor infrared", "gruneisen_parameter": 1.36, "slope_cm-1_per_GPa": 2.3, "kinetic_energy_and_motion": "Ti 90%"}, {"frequency_cm-1": 258, "symmetry": "A1g", "allowed_in": "Raman", "gruneisen_parameter": 0.86, "slope_cm-1_per_GPa": 1.5, "kinetic_energy_and_motion": "Ti 99%"}, {"frequency_cm-1": 265, "symmetry": "A2u", "allowed_in": "neither Raman nor infrared", "gruneisen_parameter": 1.23, "slope_cm-1_per_GPa": 2.2, "kinetic_energy_and_motion": "Ti 54%, Zn 46%"}, {"frequency_cm-1": 268, "symmetry": "T2u", "allowed_in": "neither Raman nor infrared", "gruneisen_parameter": 1.34, "slope_cm-1_per_GPa": 2.4, "kinetic_energy_and_motion": "Ti 93%"}, {"frequency_cm-1": 274, "symmetry": "T1u", "allowed_in": "infrared", "gruneisen_parameter": 1.82, "slope_cm-1_per_GPa": 3.3, "kinetic_energy_and_motion": "Zn 97%"}, {"frequency_cm-1": 275, "symmetry": "A2u", "allowed_in": "neither Raman nor infrared", "gruneisen_parameter": 1.32, "slope_cm-1_per_GPa": 2.4, "kinetic_energy_and_motion": "Zn 54%, Ti 46%"}, {"frequency_cm-1": 275, "symmetry": "T1u", "allowed_in": "infrared", "gruneisen_parameter": 1.08, "slope_cm-1_per_GPa": 2.0, "kinetic_energy_and_motion": "Ti 86%"}, {"frequency_cm-1": 279, "symmetry": "T2g", "allowed_in": "Raman", "gruneisen_parameter": 1.24, "slope_cm-1_per_GPa": 2.3, "kinetic_energy_and_motion": "Ti 86%"}, {"frequency_cm-1": 305, "symmetry": "T2g", "allowed_in": "Raman", "gruneisen_parameter": 1.74, "slope_cm-1_per_GPa": 3.5, "kinetic_energy_and_motion": "Ti 99%"}, {"frequency_cm-1": 491, "symmetry": "T2u", "allowed_in": "neither Raman nor infrared", "gruneisen_parameter": 1.78, "slope_cm-1_per_GPa": 5.8, "kinetic_energy_and_motion": "N 85%; stretches Ti–N"}, {"frequency_cm-1": 516, "symmetry": "T1u", "allowed_in": "infrared", "gruneisen_parameter": 1.51, "slope_cm-1_per_GPa": 5.2, "kinetic_energy_and_motion": "N 99%; stretches Ti–N"}, {"frequency_cm-1": 526, "symmetry": "Eu", "allowed_in": "neither Raman nor infrared", "gruneisen_parameter": 1.45, "slope_cm-1_per_GPa": 5.1, "kinetic_energy_and_motion": "N 98%; stretches Ti–N"}, {"frequency_cm-1": 536, "symmetry": "T1u", "allowed_in": "infrared", "gruneisen_parameter": 1.58, "slope_cm-1_per_GPa": 5.6, "kinetic_energy_and_motion": "N 84%, Ti 16%; stretches Ti–N"}, {"frequency_cm-1": 546, "symmetry": "A2u", "allowed_in": "neither Raman nor infrared", "gruneisen_parameter": 1.56, "slope_cm-1_per_GPa": 5.7, "kinetic_energy_and_motion": "N 100%; stretches Ti–N"}], "bulk_modulus_GPa": 150}, "structure": {"origin_choice": 2, "cell": {"a": 11.4}, "sites": [["Ti", "48f", 0.4445, 0.125, 0.125], ["Zn", "16c", 0, 0, 0], ["Zn", "32e", 0.2089, 0.2089, 0.2089], ["N", "16d", 0.5, 0.5, 0.5]], "relaxed_in": "r²SCAN", "starting_structure": "a calculated one from the Materials Project"}, "ground_state": {"method": "r²SCAN", "program": "dft", "energy_above_hull_meV_per_atom": 0, "magnetic_order": "antiferromagnetic", "kind_of_order_is_decided_in_this_method": false}, "notes_on_the_results": {"notes": ["If it's really a metal, free electrons largely hide the infrared lines.", "A separate calculation of its harmonic spectrum, by frozen waves, found no imaginary mode at its own wavevectors.", "The remaining notes are on the crystal's structure and ground state.", "The magnetic order is undecided, since the lowest states are too close to rank with confidence. DFT often gives a metal weak moments that the real one lacks, so this one's may not be real."]}, "run_times": {"this_property": ["r²SCAN relaxation in a fixed cell, 5 runs (28 atoms, 6×6×6 k-mesh, spin-polarised): from 91 s (1 step) to 3.5 min (4 steps) on 16 vCPUs (AMD EPYC), summing to 13 min.", "r²SCAN finite-difference Γ-point phonons with their ground state, 3 runs (28 atoms, 6×6×6 k-mesh, spin-polarised): 1.8 to 2.2 h each on 16 vCPUs (AMD EPYC), summing to 6.2 h.", "Together these used 102 vCPU-hours."]}}